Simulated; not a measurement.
{"formula": "Re3Se4Cl", "space_group": "P-1", "property": "spin–orbit splittings at the band edges", "method": {"name": "r²SCAN with spin–orbit coupling", "program": "dft", "known_error": "In our tests on 11 semiconductors with no atom heavier than tellurium, r²SCAN's split-off energies were typically 5% under the measured ones (in Carrier and Wei, arXiv:cond-mat/0403409), while its gaps are usually too narrow, and its spin splittings have had only one test against measurement (Sakano et al., arXiv:1205.3005)."}, "notes": ["The bands, and so the gap, were made self-consistent with spin–orbit coupling, with no atom moved.", "The crystal has an inversion, which with time reversal keeps every level twofold, so no band's spins are split.", "Coordinates of k are in the reciprocal axes of the conventional cell.", "The remaining notes are on the crystal's structure and ground state.", "The gap in r²SCAN+rVV10 is typically 20 to 30% too narrow, by our tests."], "structure": {"cell": {"a": 6.611, "b": 6.654, "c": 8.84, "alpha": 76.84, "beta": 70.09, "gamma": 86.27}, "sites": [["Re", "2i", 0.1071, 0.2464, 0.4635], ["Re", "2i", 0.1588, 0.6277, 0.2831], ["Re", "2i", 0.2249, 0.538, 0.5695], ["Se", "2i", 0.0423, 0.3377, 0.1904], ["Se", "2i", 0.1699, 0.1732, 0.7367], ["Se", "2i", 0.2851, 0.8993, 0.393], ["Se", "2i", 0.4764, 0.4066, 0.3109], ["Cl", "2i", 0.3586, 0.7896, 0.0114]], "relaxed_in": "r²SCAN+rVV10", "starting_structure": "a calculated one from the Materials Project"}, "values": {"r²SCAN_gap_without_the_coupling_eV": 1.3, "r²SCAN_gap_with_the_coupling_eV": 1.22, "valence_top_at": "Γ", "conduction_bottom_at": "zone-boundary point k = (0, 0.5, 0.5)", "valence_spin_splitting_meV": 0, "valence_spin_splitting_coefficient_α_eV_Å": 0, "conduction_spin_splitting_meV": 0, "conduction_spin_splitting_coefficient_α_eV_Å": 0}, "measured": ["Measured: band gap 1.58 eV (scanning tunnelling spectroscopy).", "Measured: band gap 1.58 eV (electronic gap, exfoliated multilayer flakes).", "Measured: optical gap 1.48 eV (indirect, exfoliated multilayer flakes)."], "ground_state": {"method": "r²SCAN+rVV10", "program": "dft", "energy_above_hull_meV_per_atom": 0, "magnetic_order": "none"}, "notes_on_the_results": {"notes": ["Without the coupling, neither edge is a threefold level that lies clear of the other bands, so no split-off energy is given."]}, "run_times": {"this_property": ["r²SCAN single point (16 atoms, 36 k-points): 17 s on 4 vCPUs (AMD EPYC).", "r²SCAN single point (16 atoms, 120 k-points): 17 s on 16 vCPUs (AMD EPYC).", "r²SCAN single point with band energies, 2 runs (16 atoms, 36 k-points): 7 s (bands at 29 k-points) and 24 s (bands at 145 k-points) on 16 vCPUs (AMD EPYC).", "r²SCAN+SOC single point with band energies (16 atoms, 36 k-points, with a search for the band edges over many further k-points): 52 s on 16 vCPUs (AMD EPYC).", "Together these used 28 vCPU-minutes."]}}